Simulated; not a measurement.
{"formula": "K4PdP2S8", "space_group": "P-1", "property": "vacancy", "of": {"defect": "Pd vacancy", "charge": 0}, "method": {"name": "r²SCAN+rVV10 supercell, relaxed in a fixed cell", "program": "dft", "known_error": "In 25 pure metals the vacancy's energy was 0.3 eV from the measured one on average and up to 1.1 eV off, and five vacancies other than O's in compounds with a gap were 0.2 to 1.1 eV too low; no alloy or metallic compound was checked, and of magnetic compounds only two oxides, whose O vacancies were 0.3 and 0.9 eV too high."}, "notes": ["It is in a supercell of 60 atoms that repeats every 12.0 Å.", "In the compound the chemical potential of Pd is at most its element's, and wherever it is lower, the vacancy costs less by as much.", "Only the neutral defect was calculated, though in a crystal with a gap a charged one may cost less.", "The remaining notes are on the crystal's structure and ground state.", "The gap in r²SCAN+rVV10 is typically 20 to 30% too narrow, by our tests."], "caution": "Some of these results are doubtful; see the notes after them.", "values": {"formation_energy_with_its_atom_put_in_its_element_eV": 2.56, "element_as": "fcc Pd (space group Fm-3m, ferromagnetic in r²SCAN+rVV10, unlike the real metal; the moments lower that metal by about 10 meV per Pd atom)", "change_of_net_moment_muB": 0.0}, "structure": {"cell": {"a": 6.335, "b": 6.812, "c": 8.939, "alpha": 88.46, "beta": 81.84, "gamma": 84.4}, "sites": [["K", "2i", 0.2486, 0.7848, 0.5289], ["K", "2i", 0.2962, 0.3341, 0.1409], ["Pd", "1a", 0, 0, 0], ["P", "2i", 0.1728, 0.2719, 0.7371], ["S", "2i", 0.1369, 0.8074, 0.1923], ["S", "2i", 0.2177, 0.533, 0.8214], ["S", "2i", 0.2446, 0.2629, 0.5098], ["S", "2i", 0.3289, 0.041, 0.8492]], "relaxed_in": "r²SCAN+rVV10", "starting_structure": "a calculated one from the Materials Project"}, "ground_state": {"method": "r²SCAN+rVV10", "program": "dft", "energy_above_hull_meV_per_atom": 0, "magnetic_order": "none"}, "notes_on_the_results": {"notes": ["With no atom moved, it would take 3.22 eV in a run without spin, and perhaps far less with spin.", "Relaxing moves the nearest atoms: 4 S by between 1.03 Å inwards and 0.51 Å outwards. The distances that shorten by 0.4 Å or more, to under 3.6 Å, are 1 S–S from 3.53 to 2.10 Å, 2 K–S from 3.82 to 3.28 Å, 1 K–S from 4.91 to 3.43 Å and 1 S–S from 3.60 to 3.20 Å. Further out, 2 K, 1 P and 1 S move by 0.7 to 1.4 Å.", "The crystal's gap in r²SCAN+rVV10 is 1.90 eV, and the vacancy leaves no level deep in it, and no free electrons or holes.", "A learned potential (PET-OMat) gave DFT its first guess. It also pushed the atoms around this vacancy to look for other minima, and the lowest that it reached in that way led DFT to the form that counts. Such a search can miss a still lower one. Two further starting structures for DFT had a new bond between two of the vacancy's anions. Those gave no clearly lower form. Also relaxed: the same site from a starting structure with bonded anions, 0.21 eV higher (its largest move is S's 1.43 Å and its shortest new contact is S–S at 2.15 Å); the same site from its first guess, 0.27 eV higher (its largest move is S's 0.44 Å)."]}, "run_times": {"this_property": ["The learned potential PET-OMat, relaxations of a supercell with a vacancy (59 atoms, 1 defect position): 54 s on 16 vCPUs (AMD EPYC).", "r²SCAN+rVV10 relaxation in a fixed cell, 9 runs (8 k-points): from 38 s (59 atoms, 6 steps) to 2.3 min (59 atoms, spin-polarised, 12 steps) on 16 vCPUs (AMD EPYC), summing to 11 min.", "r²SCAN+rVV10 single point, 19 runs: from 10 s (15 atoms, 48 k-points) to 50 s (59 atoms, 8 k-points, spin-polarised) on 16 vCPUs (AMD EPYC), summing to 12 min.", "r²SCAN+rVV10 single point (15 atoms, 32 k-points): 15 s on 4 vCPUs (AMD EPYC).", "Together these used 6.3 vCPU-hours.", "Its runs, timed or not, include those on the perfect crystal, but not any shared ones behind its element's energy."]}}